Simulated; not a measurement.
{"formula": "Ba6PSe2Br3", "space_group": "C2/m", "property": "plasma frequency and Fermi velocity", "method": {"name": "r²SCAN+rVV10", "program": "The DFT code and BoltzTraP2 26.3.1", "known_error": "In our tests on 28 metals, its plasma frequencies missed the measured ones by 13% in the median and were mostly too high, most of all in the magnets Fe and FeSn, at 1.7 and 2.6 times the measured."}, "notes": ["BoltzTraP2 interpolated the bands from 433 irreducible k-points. The sums over the Fermi surface are at 300 K, without spin–orbit coupling. The plasma frequency is Drude's, unscreened. All electrons are taken to have one mean free path λ, which isn't calculated. Correlations that make electrons heavier are left out."], "values": {"plasma_frequency_eV": 3.16, "rms_fermi_velocity_1e5_m_per_s": 6.4, "resistivity_times_mean_free_path_1e-16_ohm_m2": 32.3, "lowest_plasma_frequency_eV": 2.93, "highest_plasma_frequency_eV": 3.31, "resistivity_times_mean_free_path_along_best_axis_1e-16_ohm_m2": 30.1, "resistivity_times_mean_free_path_along_worst_axis_1e-16_ohm_m2": 35.7}, "structure": {"cell": {"a": 8.069, "b": 13.973, "c": 8.07, "beta": 109.44}, "sites": [["Ba", "4i", 0.2482, 0, 0.7709], ["Ba", "8j", 0.2383, 0.1622, 0.2281], ["P", "2a", 0, 0, 0], ["Se", "4g", 0, 0.3336, 0], ["Br", "2d", 0, 0.5, 0.5], ["Br", "4h", 0, 0.1687, 0.5]], "relaxed_in": "r²SCAN+rVV10", "starting_structure": "a calculated one from the Alexandria database"}, "ground_state": {"method": "r²SCAN+rVV10", "program": "dft", "energy_above_hull_meV_per_atom": 0, "magnetic_order": "none"}, "notes_on_the_results": {"notes": ["The plasma frequency is 3.31 eV along b, 3.24 at 17° from a and 2.93 at 17° from the normal to the ab plane, with a root mean square of 3.16. On their own k-mesh, these sums have 0.33 states per eV and atom at the Fermi level.", "The resistivity times λ is 30.1 × 10⁻¹⁶ Ω m² along b, 31.5 at 15° from [10−1] and 35.7 at 15° from [101], with a harmonic mean of 32.3."]}, "run_times": {"this_property": ["r²SCAN+rVV10 single point with band energies, 5 runs (12 atoms, 96 k-points): from 7 s (bands at 60 k-points) to 92 s (bands at 320 k-points) on 16 vCPUs, summing to 3.3 min.", "BoltzTraP2, band interpolation and Boltzmann transport, 3 runs (12 atoms, 5 bands): from 3 s (60 irreducible k-points) to 3 s (433 irreducible k-points) on 4 vCPUs, summing to 9 s.", "Together these used 53 vCPU-minutes."]}}